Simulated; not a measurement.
{"formula": "Ca2NiSbO6", "space_group": "P2_1/m", "property": "electric field gradients and quadrupole couplings", "method": {"name": "r²SCAN+U (U = 2.4 eV on Ni)", "program": "our DFT code", "known_error": "In our tests on 74 crystals, none a known magnet or with a U, 83 quadrupole couplings lay typically 10% from the measured ones, but small ones can be far off, and in four salts with nearly degenerate d orbitals Fe's Mössbauer splittings were mostly 1.6 to 3 times too large."}, "notes": ["The gradients are for atoms at rest. Vzz is the tensor's principal value of largest size. A coupling is the size of eQVzz/h, for the isotope's tabulated quadrupole moment Q (Stone, IAEA, INDC(NDS)-0833, 2021). A site's number counts its element's sites in the structure's order.", "Spin–orbit coupling is left out, which can move the gradients at and beside Sb. In our tests it moved some heavy elements' by next to nothing, and Bi's in Bi₂Se₃ by over half.", "The gradient at Ni is less sure than the known error says. In our repeats of gradients over 0.3 × 10²¹ V/m² that passed our other checks, our DFT code's and VASP's sizes differed by over a quarter at 17 of 48 sites of Ni and 12 of 44 of Ir, against 4% of all others.", "The gradients are those of the magnetic state, whose order, uneven filling of the orbitals or slight distortion can give a site a gradient or an asymmetry that the structure's symmetry forbids. Where it makes a site's atoms differ, the largest is given. An NQR line leaves out the hyperfine field of that order, which would split it.", "The remaining notes are on the crystal's structure and ground state.", "r²SCAN+U can choose the wrong magnetic order, or give one to a crystal that really has none."], "caution": "Some of these results are doubtful; see the notes after them.", "values": {"sites": {"Ca1": {"Vzz_1e21_V_per_m2": -2.26, "asymmetry": 0.04, "isotope": "43Ca", "quadrupole_coupling_size_MHz": 2.23, "highest_NQR_line_MHz": 0.477}, "Ca2": {"Vzz_1e21_V_per_m2": -2.85, "asymmetry": 0.71, "isotope": "43Ca", "quadrupole_coupling_size_MHz": 2.81, "highest_NQR_line_MHz": 0.57}, "Ni": {"Vzz_1e21_V_per_m2": 3.71, "asymmetry": 0.34, "isotope": "61Ni", "quadrupole_coupling_size_MHz": 14.5, "highest_NQR_line_MHz": 7.41}, "Sb": {"Vzz_1e21_V_per_m2": 10.5, "asymmetry": 0.82, "Vzz_axis": "towards a neighbouring O", "isotope": "121Sb", "quadrupole_coupling_size_MHz": 138, "highest_NQR_line_MHz": 37.5}, "O1": {"Vzz_1e21_V_per_m2": 10.1, "asymmetry": 0.22, "isotope": "17O", "quadrupole_coupling_size_MHz": 6.22, "highest_NQR_line_MHz": 1.85}, "O2": {"Vzz_1e21_V_per_m2": 13.8, "asymmetry": 0.68, "isotope": "17O", "quadrupole_coupling_size_MHz": 8.54, "highest_NQR_line_MHz": 2.38}, "O3": {"Vzz_1e21_V_per_m2": 11.7, "asymmetry": 0.12, "isotope": "17O", "quadrupole_coupling_size_MHz": 7.23, "highest_NQR_line_MHz": 2.16}, "O4": {"Vzz_1e21_V_per_m2": 10.7, "asymmetry": 0.06, "isotope": "17O", "quadrupole_coupling_size_MHz": 6.63, "highest_NQR_line_MHz": 1.99}}}, "structure": {"cell": {"a": 5.454, "b": 7.618, "c": 5.542, "beta": 87.85}, "sites": [["Ca", "2e", 0.0178, 0.25, 0.4381], ["Ca", "2e", 0.4936, 0.25, 0.9592], ["Ni", "2a", 0, 0, 0], ["Sb", "2d", 0.5, 0, 0.5], ["O", "2e", 0.5989, 0.25, 0.5329], ["O", "2e", 0.9134, 0.25, 0.0321], ["O", "4f", 0.2012, 0.0473, 0.7043], ["O", "4f", 0.3091, 0.0483, 0.2165]], "relaxed_in": "r²SCAN+U (U = 2.4 eV on Ni)", "starting_structure": "a calculated one from the Alexandria database"}, "ground_state": {"method": "r²SCAN+U", "program": "our DFT code", "energy_above_hull_meV_per_atom": 58, "magnetic_order": "ferromagnetic", "kind_of_order_is_decided_in_this_method": false}, "notes_on_the_results": {"notes": ["By Löwdin's projections, Sb's p orbital along the axis of Vzz holds 0.59 electrons, and the two across it 0.60 each on average. These counts move charge from anions to cations, so they compare only between sites with like neighbours, and to about 0.03 electron. In our tests an imbalance of under 0.2 electron followed the gradient poorly.", "At Ca1, Ca2, Ni, O1, O2, O3 and O4, a coarser mesh of k-points may change the gradient by up to a quarter, or by 0.04 × 10²¹ V/m² where it is small.", "Where the asymmetry is near 1, Vzz's sign and axis say little.", "The remaining notes are on the crystal's structure and ground state.", "The magnetic order is undecided, since the lowest states are too close to rank with confidence.", "The electrons with a U may settle in several states, and this is the lowest that a search found in this cell.", "The crystal comes out as a metal with its U, which suits insulators: a U favours moments, and an order of charges or orbitals that would open a gap can be missed."]}, "run_times": {"this_property": ["Our DFT code, r²SCAN+U single point with electric field gradients, 2 runs (20 atoms, spin-polarised): 83 s (392 k-points) and 2.9 min (810 k-points) on 16 vCPUs (AMD EPYC).", "Our DFT code, r²SCAN+U single point (20 atoms, 480 k-points, spin-polarised): 2.5 min on 16 vCPUs (AMD EPYC).", "Together these used 1.8 vCPU-hours."]}}